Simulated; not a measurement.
{"formula": "MnNb3S6", "space_group": "P6_322", "property": "surface energy and work function", "of": {"face": "(0 0 0 1)", "termination": "half a plane of Mn, with 3 S at 1.58 Å beneath it as cut"}, "method": {"name": "r²SCAN on a slab", "program": "dft", "known_error": "In our r²SCAN tests on four faces of Fe and Ni, work functions were 0.25 to 1.0 eV too low, and Fe's mean surface energy matched measurement; other magnets' are untested."}, "notes": ["The slab was started in the crystal's magnetic order, and no other was tried at the face.", "The surface stress is rough: in our test on one face of a metal, it went from 0.8 to 1.9 N/m with the mesh and the thickness.", "The moments are sizes, for each element's outermost atoms, however deep those lie. Each is within a sphere whose radius is about 0.4 of its atom's shortest bond, so a change in that bond at the face changes the value by that alone.", "The cut leaves half of one plane on each side, and a face that ends in a whole plane can have very different values.", "The cut breaks 10.2 Mn–S (2.51 Å) and 3.4 Mn–Nb (3.16 Å) bonds per nm², for the two new faces together.", "The slab is bare and stoichiometric. A learned potential (PET-OMat) chose its cut and starting positions, from which r²SCAN relaxed it. A reconstruction may have been missed, and no other thickness was tried.", "The remaining notes are on the crystal's structure and ground state.", "Without a U, r²SCAN can turn an insulating sulfide or selenide with moments into a metal, as r²SCAN did GaV₄S₈ in our tests, though most such metals had no gap in HSE06 either.", "r²SCAN can give a metal moments that are too large, or that the real one lacks, and can choose the wrong order."], "structure": {"cell": {"a": 5.822, "c": 12.567}, "sites": [["Mn", "2c", "1/3", "2/3", 0.25], ["Nb", "2a", 0, 0, 0], ["Nb", "4f", "1/3", "2/3", 0.5014], ["S", "12i", 0.0015, 0.3325, 0.6239]], "relaxed_in": "r²SCAN", "starting_structure": "a calculated one from the Materials Project", "slab": {"atoms": 40, "thickness_A": 12.6, "surface_cell": {"a": 5.82, "b": 10.08, "gamma": 90.0}}}, "values": {"surface_energy_J_per_m2": 0.61, "work_function_eV": 4.02, "tensile_surface_stress_averaged_over_directions_N_per_m": -0.1, "outer_atoms_move_out_from_slab_middle_A": {"Mn": -0.36}, "moment_within_spheres_of_topmost_atoms_μB": {"Mn": 3.99}, "their_moment_within_spheres_in_the_crystal_μB": {"Mn": 4.13}}, "ground_state": {"method": "r²SCAN", "program": "dft", "energy_above_hull_meV_per_atom": 0, "magnetic_order": "ferromagnetic"}, "notes_on_the_results": {"notes": ["Another cut of this face gives 0.7 J/m², as the mean of its two sides."]}, "run_times": {"this_property": ["The learned potential PET-OMat, first guess at the structure, which DFT may not use (20 atoms): 9 s on 4 vCPUs (AMD EPYC).", "The learned potential PET-OMat, screening and relaxations of candidate slabs, 4 runs: from 35 s (at most 96 atoms, 1 face) to 3.7 min (at most 96 atoms, 8 faces) on 16 vCPUs (AMD EPYC), summing to 8.3 min.", "r²SCAN relaxation in a fixed cell, 6 runs (spin-polarised, cell with vacuum): from 35 s (20 atoms, 49 k-points, 4 steps) to 15 min (60 atoms, 21 k-points, 13 steps) on 16 vCPUs (AMD EPYC), summing to 32 min.", "r²SCAN single point, 10 runs (spin-polarised): from 39 s (20 atoms, 600 k-points) to 5.6 min (60 atoms, 40 k-points, cell with vacuum) on 16 vCPUs (AMD EPYC), summing to 34 min.", "Together these used 20 vCPU-hours.", "These runs were for 6 cuts of its faces together."]}}